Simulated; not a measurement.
{"formula": "CaNi2(PO4)2", "space_group": "R-3", "property": "magnetic ordering temperature, exchange couplings and magnons", "method": {"name": "r²SCAN+U (U = 2.4 eV on Ni) fit to collinear orders' energies, with a classical Monte Carlo", "program": "The DFT code and UppASD 6.0.2", "known_error": "On oxides and fluorides with a U it was mostly too low, and came within a quarter of the measured ordering temperature for 7 of 9 in our first test but only 1 of 11 in a second, where it gave 0.1 to 2 times the measured one, and it was far too high for a ferromagnetic iodide."}, "notes": ["The couplings are from the energies of collinear orders, with the relaxed crystal held. 12 runs were made, in cells of up to 26 atoms. The k-meshes have 36 to 81 points.", "The magnons are from linear spin-wave theory without anisotropy.", "The Curie–Weiss temperature is much rougher than an ordering temperature, and can have the wrong sign where couplings compete.", "A coupling's neighbours are the number of such pairs that an atom of its first site has, on average.", "With the same couplings, quantum spins S would have mean-field and Curie–Weiss temperatures (S + 1)/S times as large as these classical ones.", "With a U the couplings and magnons may still be too strong. Classical spins order too low, which can hide that in the temperature.", "The remaining notes are on the crystal's structure and ground state.", "In our tests on oxides of divalent Mn or Ni, the gap in r²SCAN with a U was mostly too narrow, by up to 1.8 eV.", "r²SCAN+U can choose the wrong magnetic order, or give one to a crystal that really has none."], "caution": "Some of these results are doubtful; see the notes after them.", "structure": {"cell": {"a": 4.758, "c": 21.163}, "sites": [["Ca", "3a", 0, 0, 0], ["Ni", "6c", 0, 0, 0.1711], ["P", "6c", 0, 0, 0.4179], ["O", "6c", 0, 0, 0.3469], ["O", "18f", 0.0155, 0.3664, 0.2245]], "relaxed_in": "r²SCAN+U (U = 2.4 eV on Ni)", "starting_structure": "a calculated one from the Open Quantum Materials Database"}, "values": {"neel_temperature_K": 13, "mean_field_temperature_K": 23, "curie_weiss_temperature_K": -22, "model_keeps_the_order": true, "magnon_bandwidth_meV": 5.9, "fastest_magnon_speed_km_per_s": 3.3, "slowest_magnon_speed_km_per_s": 0.29, "mean_spins_with_what_they_induce_μB": {"Ni": 2.0}, "chief_couplings": [{"pair": "Ni–Ni", "distance_Å": 2.75, "neighbours": 3, "spins": "opposed", "J_meV": -0.17}, {"pair": "Ni–Ni", "distance_Å": 4.76, "neighbours": 6, "spins": "parallel", "J_meV": 0.02}, {"pair": "Ni–Ni", "distance_Å": 5.5, "neighbours": 3, "spins": "opposed", "J_meV": -1.75}, {"pair": "Ni–Ni", "distance_Å": 7.4, "neighbours": 3, "spins": "opposed", "J_meV": 0.0}]}, "ground_state": {"method": "r²SCAN+U", "program": "dft", "energy_above_hull_meV_per_atom": 42, "magnetic_order": "antiferromagnetic"}, "notes_on_the_results": {"notes": ["They are fitted to E = −Σ J e·e over pairs of unit vectors, so a positive J favours parallel spins. There are 5 couplings, out to 7.4 Å, which take in those of longer bonds. Of the couplings, 1 is too small to tell from none, and taken as none. The fit has no separate term for 2 bonds within that reach, the shortest at 7.27 Å, so their couplings are either missing or taken in by others. The fit misses the energies by 0.00 meV per spin, where those energies span 5.8 meV per spin.", "All of one atom's couplings add up to: Ni +5.88 meV. In such a sum each counts as positive where it favours this order. In the model, parallel spins lie 5.8 meV per spin above this order, with the structure held.", "In the model this order is stable against every small turn, so no spiral, canting or other order lies lower.", "In one direction its order has next to no stiffness, since its layers or chains are hardly coupled or since couplings cancel, and a lone layer or chain of such spins never quite orders. So the Monte Carlo's figure is only an estimate: the temperature at which the order spreads across the finite sample that was simulated, or across one of its layers. Whether and where the real crystal orders would depend on its anisotropy and on quantum fluctuations, which are left out.", "The remaining notes are on the crystal's structure and ground state.", "Another structure of this formula, one from the Materials Project in space group C2/c, lies 29 meV per atom below the crystal.", "In rougher runs, whose k-points may differ, another magnetic order lies only 0.4 meV per Ni above the one that is given, and has a gap in r²SCAN+U that is about 0.3 eV narrower."]}, "run_times": {"this_property": ["r²SCAN+U single point, 6 runs (spin-polarised): from 9 s (13 atoms, 81 k-points) to 40 s (26 atoms, 49 k-points) on 4 vCPUs (Intel Xeon), summing to 2.0 min.", "r²SCAN+U single point, 6 runs (26 atoms, spin-polarised): from 6 s to 19 s (both of those: 36 k-points) on 16 vCPUs, summing to 87 s.", "UppASD, classical Heisenberg Monte Carlo temperature scan with the model's ground state and spin waves (2 spins and 15 couplings per cell, supercells of some thousands of spins): 34 s on 16 vCPUs (AMD EPYC).", "Together these used 40 vCPU-minutes."]}}